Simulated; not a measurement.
{"formula": "SrCl2", "space_group": "Fm-3m", "property": "the optical frequencies, with the atoms that move in each", "method": {"name": "lattice dynamics at Γ, starting from the crystal as relaxed in r²SCAN0", "program": "our DFT code", "run_in": "r²SCAN0", "as_run": ["Our DFT code calculated the vibrations at Γ by perturbation theory in r²SCAN0, for the relaxed crystal."], "in_general": "The harmonic frequencies at the zone centre of the primitive cell are calculated in the ground state's own method and magnetic order, for a metal or an insulator. They leave out the longitudinal shift, anharmonicity and the rest of the zone, so they can't show that a crystal is stable. Against 15 or more crystals' measurements, r²SCAN's and HSE06's highest frequency was typically 2 or 3% off, more if soft. Our DFT code gives the force constants, or VASP the forces on displaced atoms, from which our own scripts take them. The scripts impose the crystal's symmetry and the acoustic sum rule, and find the modes."}, "notes": ["Our DFT code calculated the vibrations at Γ by perturbation theory in r²SCAN0, for the relaxed crystal."], "values": {"lowest_optical_vibration_at_Γ_in_cm⁻¹": 142, "highest_vibration_at_Γ_without_the_longitudinal_shift_in_cm⁻¹": 185}, "structure": {"cell": {"a": 6.979}, "sites": [["Sr", "4a", 0, 0, 0], ["Cl", "8c", 0.25, 0.25, 0.25]], "relaxed_in": "r²SCAN0", "starting_structure": "a measured one from the Crystallography Open Database"}, "notes_on_the_results": {"notes": ["Optical vibrations at Γ in cm⁻¹, each with the element that has the largest share of its kinetic energy: 142 (×3, 55% Cl), 185 (×3, 100% Cl). In a polar crystal these are the transverse frequencies.", "Each element's frequency in cm⁻¹, if one of its atoms moved in every primitive cell, all in step, with the other atoms held, as a root mean square over sites and directions: Sr 95 and Cl 151. The root mean square of all the frequencies at Γ, with the three acoustic ones as zero, is 135 cm⁻¹."]}, "run_times": {"this_calculation": ["Our DFT code, r²SCAN0 DFPT Γ-point phonons with their ground state (3 atoms, 5×5×5 k-mesh): 3.1 min on 16 vCPUs (Intel Xeon)."]}}